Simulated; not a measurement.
{"formula": "CaZrTi2O7", "space_group": "P-1", "property": "Bader charges", "method": {"name": "r²SCAN, with Bader's analysis of the density", "program": "our DFT code", "known_error": "In our tests on over 100 crystals, our DFT code's and VASP's mean charges of an element differed by 0.01 e in the median, and by about 0.3 e at most, in perchlorates, where our DFT code's match a calculation with all the electrons."}, "notes": ["Sites are numbered by element in the order of the structure's list, and are given only where an element's atoms differ by 0.05 e or more.", "A Bader charge is not an oxidation state: in a salt it's usually smaller, and in an alloy it also counts how the atoms share the space.", "Our own script averages the atoms' charges, and gives any maximum of the density on a bond between two like atoms of a non-metal or metalloid to those atoms.", "The remaining notes are on the crystal's structure and ground state.", "In a wide-gap oxide of Ti, V, Nb, Ta, Mo or W, the gap in r²SCAN is typically 0 to 15% below the measured edge of absorption, by our tests."], "values": {"mean_charges_e": {"Ca": 1.62, "Zr": 2.69, "Ti": 2.35, "O": -1.29}, "charges_of_unlike_sites_e": {"Ti1": 2.28, "Ti2": 2.37, "Ti3": 2.37, "Ti4": 2.38, "O1": -1.32, "O2": -1.24, "O3": -1.18, "O4": -1.31, "O5": -1.28, "O6": -1.33, "O7": -1.29, "O8": -1.28, "O9": -1.25, "O10": -1.32, "O11": -1.34, "O12": -1.31, "O13": -1.31, "O14": -1.25}, "mean_basin_volumes_Å3": {"Ca": 11.3, "Zr": 10.1, "Ti": 7.0, "O": 13.1}}, "structure": {"cell": {"a": 7.208, "b": 7.234, "c": 11.358, "alpha": 81.01, "beta": 80.86, "gamma": 60.6}, "sites": [["Ca", "2i", -0.0001, 0.2545, 0.4901], ["Ca", "2i", 0.2524, -0.0005, 0.9997], ["Zr", "2i", 0.2555, 0.4982, 0.9751], ["Zr", "2i", 0.4981, 0.2566, 0.4733], ["Ti", "2i", 0.0828, 0.9789, 0.753], ["Ti", "2i", 0.1275, 0.3758, 0.7458], ["Ti", "2i", 0.3575, 0.1349, 0.2479], ["Ti", "2i", 0.3736, 0.6297, 0.2516], ["O", "2i", 0.0395, 0.3806, 0.9174], ["O", "2i", 0.0672, 0.7218, 0.2857], ["O", "2i", 0.0778, 0.3386, 0.2821], ["O", "2i", 0.1098, 0.8281, 0.9014], ["O", "2i", 0.1628, 0.894, 0.6037], ["O", "2i", 0.21, 0.3766, 0.5709], ["O", "2i", 0.2447, 0.9454, 0.222], ["O", "2i", 0.2986, 0.0561, 0.7778], ["O", "2i", 0.3396, 0.4256, 0.7915], ["O", "2i", 0.3778, 0.6183, 0.0824], ["O", "2i", 0.3803, 0.2037, 0.0737], ["O", "2i", 0.3791, 0.6245, 0.4206], ["O", "2i", 0.3827, 0.0356, 0.4158], ["O", "2i", 0.4441, 0.3357, 0.2905]], "relaxed_in": "r²SCAN", "starting_structure": "a calculated one from the Materials Project"}, "ground_state": {"method": "r²SCAN", "program": "our DFT code", "energy_above_hull_meV_per_atom": 0, "magnetic_order": "none"}, "run_times": {"this_property": ["Our DFT code, r²SCAN single point with Bader charges (44 atoms, 75 k-points): 33 s on 16 vCPUs (AMD EPYC)."]}}